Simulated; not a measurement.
{"formula": "MnCrGeF6", "space_group": "Cc", "property": "magnetic ordering temperature, exchange couplings and magnons", "method": {"name": "r²SCAN+U (U = 1.7 eV on Mn and 1 eV on Cr) fit to collinear orders' energies, with a classical Monte Carlo", "program": "The DFT code and UppASD 6.0.2", "known_error": "On oxides and fluorides with a U it was mostly too low, and came within a quarter of the measured ordering temperature for 7 of 9 in our first test but only 1 of 11 in a second, where it gave 0.1 to 2 times the measured one, and it was far too high for a ferromagnetic iodide."}, "notes": ["These values belong to the calculated collinear order, which may well not be the real one, and another order would have others.", "The couplings are from the energies of collinear orders, with the relaxed crystal held. 22 runs were made, in cells of up to 36 atoms. The k-meshes have 16 to 40 points.", "The model leaves out anisotropy, which can hold a collinear order against a small gain.", "The Curie–Weiss temperature is much rougher than an ordering temperature, and can have the wrong sign where couplings compete.", "A coupling's neighbours are the number of such pairs that an atom of its first site has, on average.", "With a U the couplings and magnons may still be too strong. Classical spins order too low, which can hide that in the temperature.", "The remaining notes are on the crystal's structure and ground state.", "In our tests on five chlorides and bromides, the gap in r²SCAN with a U was up to 1.5 eV too narrow. We have tested no fluoride, whose gap may be several eV too narrow.", "r²SCAN+U can choose the wrong magnetic order, or give one to a crystal that really has none.", "With a U, an order of the d orbitals can distort a crystal far more than it really does."], "caution": "Some of these results are doubtful; see the notes after them.", "structure": {"cell": {"a": 5.389, "b": 11.081, "c": 9.439, "beta": 95.57}, "sites": [["Mn", "4a", 0, 0.1417, 0], ["Cr", "4a", 0.011, 0.1563, 0.4792], ["Ge", "4a", 0.0416, 0.4998, 0.7294], ["F", "4a", 0.161, 0.0078, 0.4167], ["F", "4a", 0.1866, 0.3839, 0.8641], ["F", "4a", 0.2011, 0.3738, 0.3376], ["F", "4a", 0.327, 0.212, 0.5747], ["F", "4a", 0.3377, 0.4864, 0.6323], ["F", "4a", 0.3456, 0.2069, 0.0568]], "relaxed_in": "r²SCAN+U (U = 1.7 eV on Mn and 1 eV on Cr)", "starting_structure": "a calculated one from the Alexandria database"}, "values": {"neel_temperature_K": null, "mean_field_temperature_K": null, "curie_weiss_temperature_K": -10, "model_keeps_the_order": false, "magnon_bandwidth_meV": null, "mean_spins_with_what_they_induce_μB": {"Mn": 5.0, "Cr": 4.0}, "chief_couplings": [{"pair": "Mn–Cr", "distance_Å": 3.31, "neighbours": 1, "spins": "opposed", "J_meV": -0.31}, {"pair": "Mn–Cr", "distance_Å": 3.45, "neighbours": 1, "spins": "opposed", "J_meV": -1.84}, {"pair": "Mn–Cr", "distance_Å": 3.57, "neighbours": 1, "spins": "opposed", "J_meV": -0.57}, {"pair": "Mn–Cr", "distance_Å": 4.52, "neighbours": 1, "spins": "parallel", "J_meV": -0.08}, {"pair": "Mn–Cr", "distance_Å": 4.92, "neighbours": 1, "spins": "parallel", "J_meV": 0.03}, {"pair": "Cr–Cr", "distance_Å": 5.39, "neighbours": 2, "spins": "parallel", "J_meV": -0.01}, {"pair": "Cr–Cr", "distance_Å": 5.6, "neighbours": 2, "spins": "opposed", "J_meV": 0.04}, {"pair": "Cr–Cr", "distance_Å": 5.85, "neighbours": 2, "spins": "opposed", "J_meV": 0.01}, {"pair": "Cr–Cr", "distance_Å": 6.03, "neighbours": 2, "spins": "opposed", "J_meV": 0.03}, {"pair": "Mn–Mn", "distance_Å": 6.15, "neighbours": 2, "spins": "opposed", "J_meV": -0.01}, {"pair": "Mn–Mn", "distance_Å": 6.16, "neighbours": 2, "spins": "parallel", "J_meV": 0.06}, {"pair": "Mn–Mn", "distance_Å": 6.16, "neighbours": 2, "spins": "parallel", "J_meV": -0.04}]}, "ground_state": {"method": "r²SCAN+U", "program": "dft", "energy_above_hull_meV_per_atom": 163, "magnetic_order": "antiferromagnetic", "kind_of_order_is_decided_in_this_method": false}, "notes_on_the_results": {"notes": ["They are fitted to E = −Σ J e·e over pairs of unit vectors, so a positive J favours parallel spins. There are 16 couplings, out to 6.2 Å, which take in those of longer bonds. Of the couplings, 4 are too small to tell from none, and taken as none. The fit has no separate term for one bond within that reach, at 6.16 Å, so its coupling is either missing or taken in by others. The fit misses the energies by 0.00 meV per spin, where those energies span 2.8 meV per spin. One of the orders lies 0.12 meV per spin below the calculated order.", "All of one atom's couplings add up to: Mn +2.73, Cr +2.47 meV. In such a sum each counts as positive where it favours this order. In the model, parallel spins lie 2.6 meV per spin above this order, with the structure held.", "Cooled in UppASD, the model ends in another collinear order, 0.13 meV per spin below this order. That gain is 9.0% of the cooled state's energy. In that state the Mn–Cr pairs at 4.52 Å that are parallel in this order have a mean cosine of −1.00, and the Cr–Cr pairs at 5.60 Å that are opposed in this order have a mean cosine of +1.00.", "In a classical Monte Carlo (UppASD) the cooled state orders at 4.4 K, against 11 K in mean field. Since that state isn't the collinear order that was calculated, neither of its temperatures is given as a value.", "With the same couplings, quantum spins that all had one S would have mean-field and Curie–Weiss temperatures (S + 1)/S times as large as these classical ones. But the model's moments differ in size, and if the real spins do too, no such factor holds.", "The remaining notes are on the crystal's structure and ground state.", "The crystal's relaxation moved far from the starting structure.", "The crystal's relaxation began in space group P-31c with 18 atoms in the primitive cell, and didn't keep that symmetry.", "The magnetic order is undecided, since the lowest states are too close to rank with confidence.", "The gap depends on the order: in r²SCAN+U and on the same k-points, another state, with a net moment of 1.0 μB per formula unit, has a gap that is 0.08 eV narrower."]}, "run_times": {"this_property": ["r²SCAN+U single point, 20 runs (spin-polarised): from 13 s (18 atoms, 40 k-points) to 31 s (36 atoms, 16 k-points) on 16 vCPUs (AMD EPYC), summing to 7.4 min.", "r²SCAN+U single point, 2 runs (18 atoms, 40 k-points, spin-polarised): 31 to 33 s each on 4 vCPUs (AMD EPYC).", "UppASD, classical Heisenberg Monte Carlo temperature scan with the model's ground state (4 spins and 24 couplings per cell, supercells of some thousands of spins): 27 s on 16 vCPUs (AMD EPYC).", "Together these used 2.2 vCPU-hours."]}}